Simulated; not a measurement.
{"step": "CH2NH* → CHNH* + H*", "face": "Ni(111)", "about": "Part of a network of reactions for the thermal atomic layer deposition of Ni on itself. The slab was cut from the crystal at rev-vdW-DF2's lattice (a = 3.497 Å), and is 6.1 Å thick, with its lowest 50% of atoms held. It's a magnet in rev-vdW-DF2, with up to 0.7 μB on an atom, and the learned potentials that proposed its structures take no spin. In rev-vdW-DF2's tests of this slab with Cl, CO and an adatom, a finer k-mesh than the energies' moved an energy of adsorption by up to 0.01 eV (0.8%), a wider cell (where the site was the same) by 0.007 eV (0.4%), and more held layers by 0.01 eV (0.6%), where the percentages are of those energies' mean size. r²SCAN+rVV10 makes the clean slab a stronger magnet than rev-vdW-DF2 does (0.81 μB an atom against 0.65), and can stand apart on it: counted from CH₄ and H₂, it puts a C atom 0.48 eV higher, against at most 0.13 on the pure metals without spin.", "method": "Plane-wave PAW DFT in our DFT code. rev-vdW-DF2 made the structures and vibrations, from starts that learned potentials proposed, and r²SCAN+rVV10, optB88-vdW and RPBE are single points on those structures. optB88-vdW is close kin to rev-vdW-DF2, so their agreement shows little, and RPBE has no dispersion, so it binds large fragments too weakly. A star marks what is adsorbed. Each fragment is alone in its cell on a clean face, where a film that grows is crowded and rough. Energies are electronic, with no zero-point energy unless they say so. The slab is Ni64, with its lowest 32 atoms held, in a cell of 0.85 nm² by 22.5 Å, with a dipole correction. Its k-mesh is 2×2 shifted for structures and 3×3 shifted for energies, which are extrapolated from a Gaussian smearing of 0.2 eV. Each energy had a search for lower electronic states. rev-vdW-DF2's also tested for a magnet, and the other methods have spin only where it found one. Wavenumbers are with the slab held still, so by the reduced mass the stretch of a bond to one of its atoms is too low, by up to about half where that atom is much the lighter. Reactants and products are each at their lowest found, and apart, from runs that aren't among those timed here. Free molecules and solids were relaxed in rev-vdW-DF2 too, in cells and meshes of their own, and each method has one cutoff for them and the slab. Atoms count as bonded within 1.22 times the sum of their covalent radii plus 0.1 Å, and hollows of different stacking aren't told apart.", "search": "The learned potential PET-MAD began 18 scans and 40 guesses with the bonds half made, and refined the lowest, which it also tried at 24 other places. Another learned potential climbed from 32 copies of the lowest tops. DFT tried 1 of the lowest paths, and a lower one may exist. Moves between sites and conformers are taken to be faster than the step. One calculator jumped between all these structures, which is the likely cause of any warning on its trajectory's energy.", "known_errors": ["Against 15 barriers of small molecules on Ru, Rh, Ir and NiAl, derived from measurements (three are those of functionals that match molecular beams, one of them RPBE), the mean absolute error was 0.41 eV (46% of the mean size) in rev-vdW-DF2, 0.50 (55%) in r²SCAN+rVV10, 0.35 (39%) in optB88-vdW and 0.16 (18%) in RPBE. On average rev-vdW-DF2 put the 7 from the gas 0.56 eV (77%) too low, the 5 splittings on the surface 0.29 eV (31%) too low and the 3 recombinations 0.28 eV (22%) too high. In rev-vdW-DF2, 29 differences between them of over 0.2 eV (0.87 on average) were 58% off, and 86% had the right sign. So rev-vdW-DF2 missed our pass mark (0.2 eV and 25%, with differences under 50% off and 85% right in sign). RPBE met it. Trends between faces are barely tested. No measured case had a halogen, a precursor or a large ligand, or was on Mo or a silicide.", "A random 162 steps were searched again on PET-MAD alone, about three times as hard and from another seed. In rev-vdW-DF2 its top was over 0.1 eV lower (about 14% of a typical barrier) in 24, and that much higher in 11. Only 10 of the lower ones were converged saddles that lead to the products, and those were at most 0.5 eV lower.", "As a test of the program alone, VASP made r²SCAN+rVV10 single points on the same structures for 1099 steps of smaller fragments without spin. Its barriers differed from our DFT code's by a mean 0.004 eV (0.6% of their mean size), and by at most 0.03."], "outcome": "The top is a saddle that was converged on DFT's forces, with a negative curvature along its mode. DFT relaxations from its two sides gave the structures before and after it. Those could stop at 0.05 eV/Å, so either may be a shelf and no true minimum.", "top_above_the_reactants_eV": {"rev-vdW-DF2": 0.27, "r²SCAN+rVV10": 0.29, "optB88-vdW": 0.31, "RPBE": 0.32, "range": "0.05 eV, 17% of their mean size (0.04 eV without RPBE)"}, "top_above_the_free_molecule_eV": {"rev-vdW-DF2": -1.08, "r²SCAN+rVV10": -1.32, "optB88-vdW": -0.93, "RPBE": -0.08, "range": "1.24 eV, 145% of their mean size (0.39 eV without RPBE)", "signs": "agree"}, "reaction_energy_eV": {"rev-vdW-DF2": -0.39, "r²SCAN+rVV10": -0.32, "optB88-vdW": -0.37, "RPBE": -0.31, "range": "0.08 eV, 23% of their mean size (0.07 eV without RPBE)", "signs": "agree"}, "rates": {"about": "By transition-state theory, at kT/h over the highest in free energy of the top and the two sides, with no tunnelling, diffusion or count of equivalent paths. Where two fragments meet, a constant is per site, and is to be multiplied by both coverages. The adsorbate's atoms vibrate harmonically on a rigid slab, with imaginary modes and those under 50 cm⁻¹ raised to that, which understates the entropy of what is loosely bound.", "°C": [200, 300, 400], "forward": {"rev-vdW-DF2_zero_point_change_to_the_top_eV": -0.11, "rev-vdW-DF2_prefactor_over_the_top_at_300_°C_per_s": "7.4e+12", "log10_rate_constant_per_s": {"rev-vdW-DF2": [11.2, 11.5, 11.8], "r²SCAN+rVV10": [10.9, 11.3, 11.6], "optB88-vdW": [10.7, 11.1, 11.5], "RPBE": [10.6, 11.0, 11.4], "range": [0.6, 0.5, 0.4], "range_without_RPBE": [0.5, 0.4, 0.3]}}, "backward": {"rev-vdW-DF2_zero_point_change_to_the_top_eV": -0.01, "rev-vdW-DF2_prefactor_over_the_top_at_300_°C_per_s": "9.8e+12", "log10_rate_constant_per_s": {"rev-vdW-DF2": [6.1, 7.3, 8.2], "r²SCAN+rVV10": [6.6, 7.8, 8.6], "optB88-vdW": [5.9, 7.2, 8.1], "RPBE": [6.3, 7.5, 8.4], "range": [0.7, 0.6, 0.5], "range_without_RPBE": [0.7, 0.6, 0.5]}}, "from_the_gas": {"about": "Of an ideal gas that is trapped at every collision, and then either leaves or takes this step, on 15 sites a nm².", "collisions_per_site_and_s_at_10_Pa": [15000.0, 14000.0, 13000.0], "log10_chance_per_collision": {"rev-vdW-DF2": [0.0, 0.0, 0.0], "r²SCAN+rVV10": [0.0, 0.0, 0.0], "optB88-vdW": [0.0, 0.0, 0.0], "RPBE": [-3.1, -3.3, -3.4], "range": [3.1, 3.3, 3.4], "range_without_RPBE": [0.0, 0.0, 0.0]}}}, "in_rev-vdW-DF2": {"apart": {"CH2NH*": "C to 2 Ni; H to 1 Ni; N to 2 Ni", "CHNH*": "C to 2 Ni; N to 2 Ni", "H*": "H to 3 Ni"}, "along_the_path": {"before": {"eV_against_the_top_on_the_structures_mesh": -0.26, "parting_C1–H2_Å": 1.15, "bonded": "C to 2 Ni; H to 1 Ni; N to 2 Ni"}, "top": {"eV_against_the_top_on_the_structures_mesh": 0.0, "parting_C1–H2_Å": 1.58, "bonded": "C to 2 Ni; H to 1 Ni; N to 2 Ni"}, "after": {"eV_against_the_top_on_the_structures_mesh": -0.6, "parting_C1–H2_Å": 2.66, "bonded": "C to 2 Ni; H to 3 Ni; N to 2 Ni"}}, "at_the_top": {"bonds_to_the_slab_Å": {"C1–Ni(s)": [1.89, 2.03], "H2–Ni(s)": [1.51], "N4–Ni(s)": [1.92, 2.0]}, "own_bonds_Å": {"C1–H3": 1.1, "C1–N4": 1.36, "N4–H5": 1.02}, "bader_charge_e": -0.45, "bader_charges_e": {"C1": 0.21, "H2": -0.04, "H3": 0.07, "N4": -1.08, "H5": 0.39}, "work_function_eV": {"clean": 5.33, "with_it": 4.5}, "d_band_centre_of_the_bonded_atoms_when_clean_eV": -1.46, "moment_of_the_cell_μB": {"clean": 41.45, "with_it": 40.46}, "largest_move_of_a_slab_atom_Å": 0.12, "wavenumbers_cm-1": "847i 204 246 285 419 519 589 683 881 1083 1190 1254 1822 3002 3358", "structure_Å": "C1 0.00 0.00 1.57; H2 1.56 0.27 1.47; H3 -0.05 -0.67 2.44; N4 -0.70 1.17 1.58; H5 -1.29 1.38 2.40; Ni(s) -1.43 0.02 0.12; Ni(s) 1.12 -0.02 0.05; Ni(s) -0.20 2.24 0.08"}}, "notes": ["No barrier was sought between the gas and its adsorbed state."], "run_times": ["a search for a fragment's poses with the learned potential PET-MAD (69 atoms): 206 s on 16 vCPUs (Intel Xeon).", "a search for a step's saddles with the learned potential PET-MAD (69 atoms): 403 s on 16 vCPUs (AMD EPYC).", "rev-vdW-DF2 search for a saddle and its ends in our DFT code, with the learned potential PET-MAD choosing the steps (69 atoms): 489 s on 16 vCPUs (AMD EPYC).", "rev-vdW-DF2 relaxation of a slab in our DFT code (64 atoms): 78 s on 16 vCPUs (AMD EPYC).", "rev-vdW-DF2 single point on a slab in our DFT code, with a search for lower electronic states, 3 runs (64 to 69 atoms): 145 to 192 s each on 16 vCPUs (AMD EPYC, Intel Xeon).", "r²SCAN+rVV10 single point on a slab in our DFT code, with a search for lower electronic states, 2 runs (64 to 69 atoms): 550 to 934 s each on 16 vCPUs (Intel Xeon).", "optB88-vdW single point on a slab in our DFT code, with a search for lower electronic states, 2 runs (64 to 69 atoms): 158 to 563 s each on 16 vCPUs (AMD EPYC, Intel Xeon).", "RPBE single point on a slab in our DFT code, with a search for lower electronic states, 2 runs (64 to 69 atoms): 115 to 316 s each on 16 vCPUs (AMD EPYC, Intel Xeon).", "searches for saddles and their ends with a learned potential, and not DFT (69 atoms): 13 s on one shared H100.", "rev-vdW-DF2 force constants of an adsorbate by finite differences in our DFT code (69 atoms): 1,355 s on 16 vCPUs (Intel Xeon)."]}